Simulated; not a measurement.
{"formula": "CaNiCu11", "space_group": "C2/m", "property": "plasma frequency and Fermi velocity", "method": {"name": "r²SCAN", "program": "The DFT code and BoltzTraP2 26.3.1", "known_error": "In our tests on 28 metals, its plasma frequencies missed the measured ones by 13% in the median and were mostly too high, most of all in the magnets Fe and FeSn, at 1.7 and 2.6 times the measured."}, "notes": ["BoltzTraP2 interpolated the bands from 7572 irreducible k-points. The sums over the Fermi surface are at 300 K, without spin–orbit coupling. The plasma frequency is Drude's, unscreened. All electrons are taken to have one mean free path λ, which isn't calculated. Correlations that make electrons heavier are left out."], "values": {"plasma_frequency_eV": 5.49, "rms_fermi_velocity_1e5_m_per_s": 6.37, "resistivity_times_mean_free_path_1e-16_ohm_m2": 10.9, "lowest_plasma_frequency_eV": 5.28, "highest_plasma_frequency_eV": 5.68, "resistivity_times_mean_free_path_along_best_axis_1e-16_ohm_m2": 10.1, "resistivity_times_mean_free_path_along_worst_axis_1e-16_ohm_m2": 11.6}, "structure": {"cell": {"a": 4.775, "b": 11.815, "c": 6.361, "beta": 111.36}, "sites": [["Ca", "2a", 0, 0, 0], ["Ni", "2c", 0, 0, 0.5], ["Cu", "2d", 0, 0.5, 0.5], ["Cu", "4e", 0.25, 0.25, 0], ["Cu", "8j", 0.1147, 0.387, 0.2276], ["Cu", "8j", 0.1702, 0.1769, 0.3573]], "relaxed_in": "r²SCAN", "starting_structure": "a calculated one from the Alexandria database"}, "ground_state": {"method": "r²SCAN", "program": "dft", "energy_above_hull_meV_per_atom": 26, "magnetic_order": "none"}, "notes_on_the_results": {"notes": ["The plasma frequency is 5.68 eV at 7° from [10−1], 5.50 along b and 5.28 at 22° from the normal to the bc plane, with a root mean square of 5.49. On their own k-mesh, these sums have 0.36 states per eV and atom at the Fermi level.", "The resistivity times λ is 10.1 × 10⁻¹⁶ Ω m² at 10° from [10−1], 11.2 along b and 11.6 at 8° from [101], with a harmonic mean of 10.9."]}, "run_times": {"this_property": ["r²SCAN single point with band energies, 25 runs (13 atoms, 324 k-points): from 19 s (bands at 138 k-points) to 81 s (bands at 320 k-points) on 16 vCPUs, summing to 19 min.", "BoltzTraP2, band interpolation and Boltzmann transport, 4 runs (13 atoms, 5 bands): from 5 s (138 irreducible k-points) to 39 s (2,682 irreducible k-points) on 4 vCPUs (AMD EPYC), summing to 57 s.", "BoltzTraP2, band interpolation and Boltzmann transport (13 atoms, 5 bands, 7,572 irreducible k-points): 2.1 min on 32 vCPUs (Intel Xeon).", "Together these used 6.3 vCPU-hours."]}}